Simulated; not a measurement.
{"formula": "Na6CdF8", "space_group": "Fm-3m", "property": "band gap", "method": {"name": "HSE06, without phonons or spin–orbit coupling, but for the values that name the coupling", "program": "dft"}, "values": {"band_gap_eV": 6.84, "gap_type": "direct", "valence_top_at": "Γ", "conduction_bottom_at": "Γ", "least_direct_gap_eV": 6.84, "band_gap_with_spin_orbit_eV": 6.83}, "structure": {"cell": {"a": 9.309}, "sites": [["Na", "24d", 0, 0.25, 0.25], ["Cd", "4a", 0, 0, 0], ["F", "8c", 0.25, 0.25, 0.25], ["F", "24e", 0.2368, 0, 0]], "relaxed_in": "r²SCAN", "starting_structure": "a calculated one, made by putting other elements into a structure from the Materials Project or the Crystallography Open Database and relaxing it with the learned potential PET-OMat"}, "ground_state": {"method": "r²SCAN", "program": "dft", "energy_above_hull_meV_per_atom": 29, "band_gap_eV": 5.49, "magnetic_order": "none"}, "notes_on_the_results": {"notes": ["The valence bands are as high at X, to within 0.01 eV.", "The gap with spin–orbit coupling is HSE06's, less the 0.01 eV that the coupling takes from the gap in r²SCAN on this structure."], "on_the_method": {"known_error": "In our tests on 19 halides to which it gave over 6 eV, HSE06 was 2 eV narrower than the measured gap on average."}}, "run_times": {"this_property": ["HSE06 single point with band energies (15 atoms, 3×3×3 k-mesh, bands at 3 k-points): 12 s on 16 vCPUs (Intel Xeon).", "r²SCAN+SOC single point with band energies (15 atoms, 4×4×4 k-mesh, with a search for the band edges over many further k-points): 10 s on 16 vCPUs (Intel Xeon).", "Together these used 5.9 vCPU-minutes.", "Of these, the runs added for a study of the band edges with spin–orbit coupling (methods run: r²SCAN+SOC) used 2.7 vCPU-minutes.", "A calculation may also rest on runs that weren't added for it."]}}